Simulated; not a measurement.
{"formula": "Rb2PdBr2Cl2", "space_group": "Pmm2", "property": "refractive index and optical absorption", "method": {"name": "r²SCAN+rVV10 by independent particles, moved to HSE06's gap, without excitons, local fields, phonons or spin–orbit coupling", "program": "dft", "known_error": "In our tests on 54 crystals with direct gaps over 1.2 eV, it missed the refractive index measured below the gap by 3% on average, while Abbe numbers were about a quarter too high, and absorption near the edge was often only half the measured."}, "notes": ["If this gap lies between the filled and the empty d levels of Pd, excitations within that shell can absorb light far below it.", "The onsets share the error of HSE06's gap. We have no test on such crystals, and in our tests on nine compounds of Pd, Pt or Ir without moments, none an oxide, fluoride or chloride, HSE06 missed the measured gap by 0.3 eV on average, either way.", "Coordinates of k are in the reciprocal axes of the conventional cell.", "The remaining notes are on the crystal's structure and ground state.", "In our tests on compounds of Rh, Ir, Pd, Pt or Au with oxygen or a halogen, the gap in r²SCAN+rVV10 was typically 30 to 50% narrower than HSE06's, which may itself be too wide."], "caution": "Some of these results are doubtful; see the notes after them.", "values": {"refractive_index_at_long_wavelengths": 1.75, "electronic_permittivity": 3.07, "refractive_index_at_589_nm": 1.8, "refractive_index_at_589_nm_by_polarisation": {"along a": 1.63, "along b": 1.89, "along c": 1.88}, "birefringence_at_long_wavelengths": 0.215, "birefringence_at_589_nm": 0.259, "abbe_number": 20, "onset_of_direct_absorption_at_1_per_μm_eV": 3.78, "onset_above_band_gap_eV": 0.92, "onset_of_direct_absorption_at_10_per_μm_eV": 4.05, "direct_absorption_at_589_nm_per_μm": 0, "efficiency_of_an_ideal_solar_cell_0.5_μm_thick_by_direct_absorption_percent": 1.0}, "structure": {"cell": {"a": 4.348, "b": 7.353, "c": 7.343}, "sites": [["Rb", "1a", 0, 0, 0], ["Rb", "1b", 0, 0.5, 0.459], ["Pd", "1c", 0.5, 0, 0.4817], ["Br", "2h", 0.5, 0.2353, 0.7164], ["Cl", "2h", 0.5, 0.2245, 0.2565]], "relaxed_in": "r²SCAN+rVV10", "starting_structure": "a calculated one from the Open Quantum Materials Database"}, "ground_state": {"method": "r²SCAN+rVV10", "program": "dft", "energy_above_hull_meV_per_atom": 1, "magnetic_order": "none"}, "notes_on_the_results": {"notes": ["Every transition is moved up by 1.24 eV, which makes the least direct gap 2.87 eV, as in HSE06. That is also its band gap, to within 0.02 eV.", "The transition across r²SCAN+rVV10's least direct gap, at the zone-boundary point k = (0, 0.5, 0.5), is forbidden or nearly so: its Kane energy 2|p|²/m is under 0.01 eV. The first transition at that point whose mean Kane energy is 1 eV or more lies 2.47 eV higher.", "Direct absorption that is under 1 per μm, but can still matter in a thick piece, begins at the least direct gap of 2.87 eV.", "Some polarisation reaches 1 per μm at 3.50 eV, and at 6.01 eV all of them do, a spread of 2.51 eV. By axis, it is first reached at 6.01 eV along a, 3.50 eV along b and 3.64 eV along c. In between, the strongest absorption falls back to 0.90 per μm, at 5.22 eV.", "Up to 10 eV, the mean ε₂, smoothed by 0.1 eV, has peaks of 0.86 at 4.1 eV, 3.0 at 4.7 eV and 3.5 at 5.6 eV.", "Sunlight (AM1.5G) offers 2.7 mA/cm² above the band gap of 2.85 eV, of which a film 500 nm thick on a mirror, with no reflection at its front, absorbs 0.4. With only the radiative loss of a perfect absorber with that gap, a film's efficiency would be 1.0%.", "Spin–orbit coupling, which is left out, narrows the band gap by 0.10 eV, and may move the onsets by as much."]}, "run_times": {"this_property": ["HSE06 single point with band energies (7 atoms, 54 k-points, bands at 8 k-points): 29 s on 16 vCPUs (Intel Xeon).", "r²SCAN+rVV10 single point with independent-particle optics (7 atoms, 72 k-points, 36-point k-mesh for the optics, 78 bands, k·p interpolation between the k-points): 50 s on 4 vCPUs (Intel Xeon).", "r²SCAN+rVV10 single point with independent-particle optics (7 atoms, 72 k-points, 1 k-point for the optics, 20 empty bands): 30 s on 4 vCPUs (Intel Xeon).", "Together these used 13 vCPU-minutes."]}}